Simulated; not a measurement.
{"property": "XPS core-level shifts at a defect", "host": "β-Si₃N₄", "formula": "Si3N4", "space_group": "P6_3/m", "defect": "Mg on a site of Si next to Ti on a site of Si", "symbol": "Mg_Si–Ti_Si(-2)", "charge": -2, "series": ["Core-level shifts of Ti in β-Si₃N₄", "Core-level shifts of Mg in β-Si₃N₄", "Core-level shifts of the host's atoms around a guest on a site of Si next to Ti on a site of Si in β-Si₃N₄"], "method": "Every value is calculated by DFT, and not measured, in the plane-wave PAW program VASP 6.6.1. The cell has 168 sites, on a lattice from r²SCAN in our DFT code, with one mean-value k-point, a cutoff of 410 eV and the PAW files Mg_GW, N, Si_GW and Ti_sv. The start is the lowest state of this charge in an earlier search of many sites, shapes and spins, in r²SCAN and HSE06. Its relaxation is in the meta-GGA r²SCAN, as a closed shell. That state's bonds, charges and core levels are used to choose at most three atoms, within 5.5 Å of the defect. On that structure, r²SCAN, the screened hybrid HSE06 and the GGA PBEsol give each one's binding energy as the difference of two total energies (ΔSCF), without and with a whole core hole. Its electron leaves the cell, the valence electrons relax, and the atoms and the other core electrons are held. The hole has no spin, and there is no spin–orbit coupling. Such an energy holds a constant of the PAW file, so only its shift is given, from a reference in the same supercell. Our own code aligns each cell with the perfect one by its far atoms' core levels, and takes out the potential of a charged defect's images, as Kumagai and Oba's point charges (Phys. Rev. B 89, 195205) in the crystal's calculated static permittivity. Bader charges are from critic2, with the smooth valence density summed in the whole density's basins, so they can differ from all-electron ones. The warm-ups start from neutral atoms' density, which in a charged cell draws a harmless warning from VASP's mixer (BRMIX).", "definitions": "A positive shift is to a higher binding energy. It's that between two peaks of one sample, with one Fermi level, in the limit of few defects. A defect that moves the Fermi level also moves all the peaks together, which isn't counted. A charged defect's own potential is counted, with no screening by free carriers or by a nearby defect of the other sign. The initial-state part is from the Kohn–Sham core level in the ground state, and the screening part is the rest, which is negative where the electrons screen the hole better than at the reference. The final state is the one that an SCF with a closed shell reached, and there are no satellites, widths or intensities. Few atoms lie beside a dilute defect, so a shift doesn't show that its peak could be seen. A small v is a vacancy.", "lab_check": "This method missed its lab check, whose mark was a mean miss of 25%. On 36 shifts of a host's atom with one or two known bonds changed, r²SCAN's mean miss was 0.63 eV, or 56% of the measured shifts' mean size (59% in HSE06 and 52% in PBEsol). Of the 34 that were measured at 0.3 eV or more, it gave 33 the right sign and 1 almost no shift, but it gave the smaller shift of Si–H in silicon the wrong sign. All are lines of O, C, Si, Ge or As, so no metal's line was checked, and none was measured at a lone defect in a bulk crystal. They are of the same bond at a surface, at an interface or in a film, where its strain, screening and charge differ. Our shift was too large in 13 of the 14 where our defect was charged (mostly O–H), and too small in 15 of the 22 where it was neutral. On 6 shifts between two forms of a guest, mostly in heavily doped or implanted samples, r²SCAN's mean miss was 2.55 eV (89%), with every sign right. Most of that miss is from two shifts in SiO₂ between forms of opposite charge, which it made about 2.5 times too large.", "known_error": "In our tests in r²SCAN, a cell about twice as large moved 35 shifts at 16 charged defects by a mean 0.02 eV (1.5% of their mean size) and at most 0.08, and 12 shifts at 6 neutral ones by a mean 0.04 eV (6%) and at most 0.15, at a deep defect in silicon. A cutoff of 600 eV with harder PAW files for the light elements moved 20 shifts by a mean 0.01 eV (0.7%). Like atoms' core levels in the perfect cells differ by up to 0.04 eV, and mostly by under 0.01, so a shift of under 0.1 eV means little. Searching 61 defects again, with three times the random moves, found a lower state at 7 of their 183 stable charges (4%).", "notes": ["In our test on one pair of gas molecules, the frozen core of this PAW file for Mg made the Mg 2p shift 13% larger than all-electron ΔSCF's in PySCF."], "lines": [{"line": "Ti 2p", "atom": "Ti1", "which": "the defect's own Ti", "neighbours_in_r²SCAN": "4 N at 1.77 to 1.92 Å", "Bader_charge_in_r²SCAN_e": 2.01, "against": "the line of Ti_Si(0) in the same crystal", "shift_eV": {"r²SCAN": -1.41, "HSE06": -1.48, "PBEsol": -1.35}, "agreement_between_methods": "The three methods agree on the sign. They span 0.13 eV, or 9% of their mean size.", "parts_in_r²SCAN_eV": {"initial_state": -1.55, "screening": 0.14}, "alignment_and_images_included_in_r²SCAN_eV": -0.86, "reference_sites_in_r²SCAN": [{"neighbours": "4 N at 1.88 Å", "Bader_charge_e": 2.04}]}, {"line": "Mg 2p", "atom": "Mg2", "which": "the defect's own Mg", "neighbours_in_r²SCAN": "4 N at 1.94 to 1.95 Å", "Bader_charge_in_r²SCAN_e": 1.61, "against": "the line of Mg_Si(-2) in the same crystal", "shift_eV": {"r²SCAN": 0.15, "HSE06": 0.16, "PBEsol": 0.15}, "agreement_between_methods": "The three methods agree on the sign. They span 0.01 eV, or 7% of their mean size.", "parts_in_r²SCAN_eV": {"initial_state": 0.19, "screening": -0.04}, "alignment_and_images_included_in_r²SCAN_eV": 0.05, "reference_sites_in_r²SCAN": [{"neighbours": "4 N at 1.94 to 1.95 Å", "Bader_charge_e": 1.61}]}, {"line": "N 1s", "atom": "N3", "which": "the N whose bonds the defect changes most, or one of several such, which is on or near a site of its own, 1.8 Å from the nearest part of the defect", "neighbours_in_r²SCAN": "1 Si at 1.66 Å, 1 Ti at 1.77 Å and 1 Mg at 1.95 Å", "Bader_charge_in_r²SCAN_e": -1.87, "against": "the line of N on the same kind of site in the perfect crystal", "shift_eV": {"r²SCAN": -2.69, "HSE06": -2.69, "PBEsol": -2.57}, "shift_from_the_mean_line_of_all_its_sites_eV": {"r²SCAN": -2.59, "HSE06": -2.59, "PBEsol": -2.47}, "agreement_between_methods": "The three methods agree on the sign. They span 0.12 eV, or 5% of their mean size.", "parts_in_r²SCAN_eV": {"initial_state": -2.19, "screening": -0.5}, "alignment_and_images_included_in_r²SCAN_eV": -0.84, "reference_sites_in_r²SCAN": [{"is_this_atom's": true, "share": 0.75, "neighbours": "3 Si at 1.73 to 1.74 Å", "Bader_charge_e": -2.31, "shift_from_the_mean_eV": 0.1}, {"share": 0.25, "neighbours": "3 Si at 1.73 Å", "Bader_charge_e": -2.31, "shift_from_the_mean_eV": -0.3}]}], "structure_in_r²SCAN": {"shape": "One Ti lies on a 4-fold site of Si, with 4 N at 1.77 to 1.92 Å. One Mg lies on a 4-fold site of Si, with 4 N at 1.94 to 1.95 Å. Those two atoms are 3.11 Å apart.", "largest_force_eV_per_Å": 0.03, "triplet_above_the_closed_shell_at_this_structure_and_k_point_eV": 3.71, "nearest_and_most_shifted_atoms": {"columns": "atom, x, y and z (Å from the defect's middle), Bader charge (e), and initial-state shift (eV; Mg 2p, N 1s, Si 2p and Ti 2p) from its own site in the perfect crystal, or for one of the defect's own atoms from its reference", "rows": ["Ti1 -0.151 1.353 -0.747 +2.01 -1.55", "Mg2 0.151 -1.353 0.747 +1.61 +0.19", "N3 0.113 -0.389 -0.953 -1.87 -2.19", "N4 1.638 1.990 -0.717 -2.08 -1.26", "N5 -1.008 1.810 -2.385 -2.11 -1.43", "N6 -0.999 1.755 0.928 -2.12 -1.56", "N7 0.140 -0.351 2.410 -2.29 -2.69", "N8 1.648 -2.593 0.718 -2.28 -2.56", "N9 -1.403 -2.527 0.728 -2.28 -2.51", "Si10 0.100 -1.399 3.675 +3.09 -1.46", "N11 0.100 4.298 -0.720 -2.32 -0.42", "Si12 -0.123 1.234 -3.703 +3.09 -0.94", "Si13 3.102 -1.826 0.725 +3.08 -1.36", "Si14 1.734 3.676 -0.713 +3.08 -0.78", "Si15 0.104 -1.430 -2.244 +3.08 -1.34", "Si16 -2.549 2.415 0.781 +3.08 -0.83", "Si17 -0.107 1.279 2.304 +3.09 -1.69"]}, "references": {"Mg_Si(-2)": "One Mg lies on a 4-fold site of Si, with 4 N at 1.94 to 1.95 Å.", "Ti_Si(0)": "One Ti lies on a 4-fold site of Si, with 4 N at 1.88 Å."}, "primitive_cell_Å": ["0.0000 0.0000 -2.9061", "3.8027 -6.5865 0.0000", "-7.6055 0.0000 0.0000"], "supercell_matrix": [[0, 2, 1], [0, 1, -1], [-4, -1, 0]], "nearest_image_Å": 13.2}, "run_times": ["r²SCAN relaxation in VASP, with core levels and a triplet's single point, 3 runs (168 atoms): 665 to 904 s each on 16 vCPUs (AMD EPYC, Intel Xeon).", "r²SCAN relaxation of the perfect cell in VASP, with core levels and Bader charges (168 atoms): 447 s on 16 vCPUs (AMD EPYC).", "r²SCAN single point in VASP, and its Bader charges in critic2, 4 runs (168 atoms): 176 to 265 s each on 16 vCPUs (AMD EPYC, Intel Xeon).", "r²SCAN single points without a core hole and with each, in VASP, from a semilocal warm-up, 4 runs (168 atoms): 740 to 3,109 s each on 16 vCPUs (AMD EPYC, Intel Xeon).", "HSE06 single point without a core hole, in VASP, from a semilocal warm-up, 4 runs (168 atoms): 684 to 850 s each on 16 vCPUs (AMD EPYC, Intel Xeon).", "HSE06 single point with a core hole, in VASP, from a semilocal warm-up, 7 runs (168 atoms): 758 to 5,969 s each on 16 vCPUs (AMD EPYC, Intel Xeon).", "PBEsol single points without a core hole and with each, in VASP, from a semilocal warm-up, 4 runs (168 atoms): 170 to 841 s each on 16 vCPUs (AMD EPYC, Intel Xeon).", "PBEsol single point without a core hole, in VASP, from a semilocal warm-up (168 atoms): 168 s on 16 vCPUs (AMD EPYC)."]}